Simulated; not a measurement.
{"formula": "CaYAlO4", "space_group": "I4mm", "property": "Raman spectrum", "method": {"name": "harmonic modes at Γ, from force constants, Born charges and Raman tensors by perturbation theory in r²SCAN, with Placzek's formula for a powder's areas at 532 nm and 300 K, off resonance", "program": "The DFT code, with our own scripts for the modes, their symmetries and their areas", "known_error": "In our tests on 40 insulators, half of 110 measured Raman lines were met within 1.4%, and nine in ten within 7%; the line of largest area was the one that is measured strongest in 8 of 10 crystals (whose spectra we took from memory), and no efficiency was set against a measured one."}, "notes": ["Strongest means of largest area. Widths aren't calculated, and a narrow line may stand taller.", "Only a few kinds of bond are examined in naming a mode's motion, so it may also stretch others.", "Stability away from Γ wasn't calculated.", "The remaining notes are on the crystal's structure and ground state.", "The gap in r²SCAN is typically 20 to 30% too narrow, by our tests."], "caution": "Some of these results are doubtful; see the notes after them.", "values": {"lines_allowed_by_symmetry": 12, "strongest_line_cm-1": 552, "strongest_line_percent_of_area": 33, "strongest_line_efficiency_1e-9_per_cm_per_sr": 25, "total_efficiency_1e-9_per_cm_per_sr": 76, "lines": [{"frequency_cm-1": 128, "symmetry": "E", "area_percent_of_strongest": 8, "kinetic_energy_and_motion": "Y 53%, O 27%, Ca 17%"}, {"frequency_cm-1": 181, "symmetry": "E", "area_percent_of_strongest": 3, "kinetic_energy_and_motion": "Ca 60%, O 38%"}, {"frequency_cm-1": 285, "symmetry": "A1", "area_percent_of_strongest": 17, "kinetic_energy_and_motion": "O 37%, Y 25%, Al 24%"}, {"frequency_cm-1": 303, "symmetry": "E", "area_percent_of_strongest": 4, "kinetic_energy_and_motion": "O 84%"}, {"frequency_cm-1": 312, "symmetry": "E", "area_percent_of_strongest": 86, "kinetic_energy_and_motion": "O 92%"}, {"frequency_cm-1": 332, "symmetry": "A1", "area_percent_of_strongest": 52, "kinetic_energy_and_motion": "Ca 63%, Y 33%"}, {"frequency_cm-1": 341, "symmetry": "B1", "area_percent_of_strongest": 17, "kinetic_energy_and_motion": "O 100%"}, {"frequency_cm-1": 366, "symmetry": "A1", "area_percent_of_strongest": 4, "kinetic_energy_and_motion": "Al 56%, O 41%; stretches Al–O"}, {"frequency_cm-1": 472, "symmetry": "E", "area_percent_of_strongest": 1, "kinetic_energy_and_motion": "Al 50%, O 49%"}, {"frequency_cm-1": 552, "symmetry": "A1", "area_percent_of_strongest": 100, "kinetic_energy_and_motion": "O 97%; stretches Al–O"}, {"frequency_cm-1": 616, "symmetry": "A1", "area_percent_of_strongest": 12, "kinetic_energy_and_motion": "O 94%"}, {"frequency_cm-1": 810, "symmetry": "E", "area_percent_of_strongest": "<1", "kinetic_energy_and_motion": "O 81%, Al 19%; stretches Al–O"}], "optical_modes_by_where_symmetry_allows_them": {"Raman": "B1", "Raman and infrared": "5A1 + 6E"}, "mean_electronic_permittivity": 3.82}, "structure": {"cell": {"a": 3.639, "c": 11.803}, "sites": [["Ca", "2a", 0, 0, 0], ["Y", "2a", 0, 0, 0.2847], ["Al", "2a", 0, 0, 0.6378], ["O", "2a", 0, 0, 0.4735], ["O", "2a", 0, 0, 0.8108], ["O", "4b", 0, 0.5, 0.1487]], "relaxed_in": "r²SCAN", "starting_structure": "a calculated one from the Materials Project"}, "ground_state": {"method": "r²SCAN", "program": "dft", "energy_above_hull_meV_per_atom": 16, "magnetic_order": "none"}, "notes_on_the_results": {"notes": ["The line at 312 cm⁻¹ is 86% as strong as the strongest, so a small error could make them change places.", "In the vibration at 552 cm⁻¹, with the largest move of an atom taken as 0.1 Å, the first-order changes of length include 0.00 to +0.10 Å for Al–O (1.82 to 2.04 Å long, and changing most at 1.94), −0.08 to +0.01 Å for Y–O (2.23 to 2.59 Å long, and changing most at 2.23) and −0.10 to +0.01 Å for Ca–O (2.23 to 2.59 Å long, and changing most at 2.23).", "For the three strongest lines, the sites with at least 15% of the kinetic energy are: O2 (55%) and O1 (42%) in the A1 line at 552 cm⁻¹; O2 (49%) and O1 (37%) in the E line at 312 cm⁻¹; Ca (63%) and Y (33%) in the A1 line at 332 cm⁻¹. An element's sites are numbered in the structure's order.", "Polar modes are given at their transverse frequencies, with only the Raman area that is scattered within about 15 cm⁻¹ of those. Their longitudinal and oblique waves scatter at other frequencies, up to 867 cm⁻¹, and are left out of the lines, the total and the shares."]}, "run_times": {"this_property": ["r²SCAN DFPT Γ-point phonons, permittivity and Born charges with their ground state (7 atoms, 147 k-points, further k-points of its own for the field's response): 22 s on 4 vCPUs (AMD EPYC).", "r²SCAN DFPT Raman tensors and χ⁽²⁾ with their ground state (7 atoms, 5×5×5 k-mesh, 6×6×6 k-mesh for the density and further k-points of its own for the field's response): 13 s on 16 vCPUs (AMD EPYC).", "Together these used 4.9 vCPU-minutes."]}}